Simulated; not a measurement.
{"material": "Cd(0001) on TiSi₂(001) (C49 structure)", "family": "metal films on silicides and a germanide", "design": {"metal": "Cd(0001)", "substrate": "C49-TiSi2(001)"}, "interface": "Cd(0001) on TiSi₂(001) (C49 structure)", "metal_structure": "hcp", "model": "A clean film on a clean face, at 0 K. It is strained to a common cell with at least six of its atoms to a layer, and never to a smaller one or a multiple of that, even where the two lattices match, so it usually meets the face at many different sites. The work of adhesion is the work to part them, or twice the metal's surface energy if that is less. The contact angle follows from it by the Young–Dupré equation.", "method": "r²SCAN+rVV10 with PAW at 450 eV, in the DFT code. The learned potential PET-MAD searched for the face's reconstruction and the film's placing, and DFT relaxed the lowest that it found, with the ceramic's lower half held and the film's outer layers rigid. There is no dipole correction. Each material's crystal and surface energy, and an insulator's band edges, were calculated once beforehand, and aren't among this design's timed runs.", "check_against_measurements": {"summary": "No measurement of wetting was found for these crystals, so the values are unchecked. On insulating oxides and halides, the same method's changes were 0.73 J/m² off, against 0.84 for predicting none.", "properties": {}}, "work_of_adhesion_J_per_m2": 0.92, "work_to_part_J_per_m2": 1.16, "work_to_part_before_sides_relax_J_per_m2": 1.28, "work_to_part_by_PET_MAD_J_per_m2": 1.0, "given_back_as_sides_relax_J_per_m2": {"film": 0.09, "ceramic": 0.04}, "contact_angle_degrees": 0, "metal_surface_energy_J_per_m2": 0.46, "ceramic_surface_energy_mean_of_both_faces_J_per_m2": 1.88, "first_layer_above_highest_ceramic_atom_angstrom": 2.45, "first_layer_to_nearest_ceramic_atom": {"Cd–Ti": {"least_angstrom": 2.99, "mean_angstrom": 3.42, "film_atoms": 16, "film_atoms_near_the_least": 10, "near_means_within_angstrom": 0.35}, "Cd–Si": {"least_angstrom": 2.66, "mean_angstrom": 2.97, "film_atoms": 16, "film_atoms_near_the_least": 11, "near_means_within_angstrom": 0.35}}, "in_the_top_angstrom_of_a_cell_of_the_bare_face": "2 Si and 1 Ti", "area_angstrom2": 118.6, "film_principal_strains": [0.0406, -0.067], "angle_as_laid_between_film_shortest_in_plane_bond_and_face_shortest_repeat_degrees": 24.7, "k_mesh": [3, 3, 1], "crystals": ["TiSi₂ is indexed in Cmcm, with a = 3.521 Å, b = 13.469 Å, c = 3.562 Å, as DFT relaxed it. It started from the Materials Project's entry mp-1077503, which PET-MAD relaxed first."], "structure_relaxed_by_PET_MAD": {"cell_angstrom": [[-8.742, -6.814, 0.0], [4.289, -10.221, 0.0], [0.0, 0.0, 31.239]], "elements": ["Ti", "Ti", "Ti", "Ti", "Ti", "Si", "Si", "Si", "Si", "Si", "Si", "Si", "Si", "Si", "Si", "Ti", "Ti", "Ti", "Ti", "Ti", "Si", "Si", "Si", "Si", "Si", "Si", "Si", "Si", "Si", "Si", "Ti", "Ti", "Ti", "Ti", "Ti", "Si", "Si", "Si", "Si", "Si", "Si", "Si", "Si", "Si", "Si", "Ti", "Ti", "Ti", "Ti", "Ti", "Si", "Si", "Si", "Si", "Si", "Si", "Si", "Si", "Si", "Si", "Ti", "Ti", "Ti", "Ti", "Ti", "Si", "Si", "Si", "Si", "Si", "Si", "Si", "Si", "Si", "Si", "Ti", "Ti", "Ti", "Ti", "Ti", "Si", "Si", "Si", "Si", "Si", "Si", "Si", "Si", "Si", "Si", "Cd", "Cd", "Cd", "Cd", "Cd", "Cd", "Cd", "Cd", "Cd", "Cd", "Cd", "Cd", "Cd", "Cd", "Cd", "Cd", "Cd", "Cd", "Cd", "Cd", "Cd", "Cd", "Cd", "Cd", "Cd", "Cd", "Cd", "Cd", "Cd", "Cd", "Cd", "Cd", "Cd", "Cd", "Cd", "Cd", "Cd", "Cd", "Cd", "Cd", "Cd", "Cd", "Cd", "Cd", "Cd", "Cd", "Cd", "Cd", "Cd", "Cd", "Cd", "Cd", "Cd", "Cd", "Cd", "Cd", "Cd", "Cd", "Cd", "Cd", "Cd", "Cd", "Cd", "Cd"], "positions_angstrom": [[-4.882, -13.284, 5.693], [-3.992, -9.877, 5.693], [-3.101, -6.47, 5.693], [-2.21, -3.063, 5.693], [2.969, -9.877, 5.693], [-0.735, -5.268, 5.5], [0.155, -1.861, 5.5], [-3.408, -15.488, 5.5], [-2.517, -12.082, 5.5], [-1.626, -8.675, 5.5], [-6.376, -11.074, 5.622], [-5.485, -7.667, 5.622], [-4.594, -4.26, 5.622], [0.585, -11.074, 5.622], [1.476, -7.667, 5.622], [0.416, -3.749, 7.372], [-7.436, -7.156, 7.372], [-2.256, -13.97, 7.372], [-1.366, -10.563, 7.372], [-0.475, -7.156, 7.372], [-3.866, -11.729, 7.392], [-2.975, -8.322, 7.392], [-2.084, -4.915, 7.392], [-1.193, -1.508, 7.392], [-4.756, -15.136, 7.392], [1.913, -5.961, 7.321], [-5.939, -9.368, 7.321], [-5.048, -5.961, 7.321], [0.131, -12.774, 7.321], [1.022, -9.368, 7.321], [-4.905, -13.277, 9.174], [-4.014, -9.87, 9.174], [-3.123, -6.463, 9.174], [-2.233, -3.056, 9.174], [2.947, -9.87, 9.174], [-0.573, -5.31, 9.174], [0.318, -1.903, 9.174], [-3.245, -15.531, 9.174], [-2.354, -12.124, 9.174], [-1.464, -8.717, 9.174], [-6.38, -11.071, 9.174], [-5.489, -7.664, 9.174], [-4.599, -4.257, 9.174], [0.581, -11.071, 9.174], [1.472, -7.664, 9.174], [0.456, -3.758, 10.926], [-7.396, -7.166, 10.919], [-2.224, -13.983, 10.928], [-1.331, -10.561, 10.931], [-0.44, -7.171, 10.929], [-3.898, -11.713, 10.941], [-2.99, -8.31, 10.954], [-2.118, -4.914, 10.936], [-1.212, -1.494, 10.952], [-4.78, -15.148, 10.954], [1.925, -5.974, 10.926], [-5.916, -9.366, 10.937], [-5.031, -5.961, 10.93], [0.136, -12.77, 10.93], [1.042, -9.368, 10.947], [-4.897, -13.288, 12.692], [-3.997, -9.857, 12.722], [-3.121, -6.455, 12.721], [-2.232, -3.063, 12.682], [2.941, -9.885, 12.752], [-0.586, -5.312, 12.707], [0.354, -1.895, 12.716], [-3.217, -15.564, 12.715], [-2.38, -12.113, 12.717], [-1.468, -8.701, 12.749], [-6.381, -11.083, 12.718], [-5.504, -7.639, 12.759], [-4.611, -4.248, 12.747], [0.555, -11.07, 12.766], [1.46, -7.655, 12.768], [0.458, -3.767, 14.401], [-7.421, -7.176, 14.519], [-2.259, -13.966, 14.416], [-1.386, -10.574, 14.463], [-0.435, -7.111, 14.49], [-3.817, -11.762, 14.608], [-2.826, -8.285, 14.652], [-1.988, -4.901, 14.567], [-1.1, -1.709, 14.566], [-4.63, -15.113, 14.539], [1.975, -5.948, 14.47], [-5.911, -9.396, 14.376], [-5.052, -5.933, 14.462], [0.139, -12.783, 14.432], [0.958, -9.354, 14.48], [-4.994, -19.596, 17.191], [-3.099, -17.298, 17.765], [-1.093, -14.912, 17.121], [-7.858, -19.363, 17.079], [-4.024, -22.238, 17.114], [-2.15, -19.844, 16.969], [-0.296, -17.566, 16.764], [-6.998, -22.041, 17.244], [-2.792, -24.705, 16.809], [-0.962, -22.39, 17.036], [0.927, -20.048, 17.011], [-5.886, -24.571, 17.429], [-1.548, -27.168, 16.503], [0.307, -24.926, 17.14], [2.149, -22.538, 16.992], [-4.656, -27.039, 17.202], [-4.993, -21.164, 20.017], [-3.093, -18.841, 20.281], [-1.125, -16.44, 19.95], [-7.988, -20.925, 20.045], [-3.853, -23.71, 20.184], [-1.988, -21.344, 19.83], [-0.088, -19.009, 19.923], [-6.9, -23.488, 20.106], [-2.806, -26.229, 19.51], [-0.908, -23.905, 19.847], [1.019, -21.564, 19.839], [-5.818, -26.047, 20.138], [-6.073, -18.575, 19.947], [-4.226, -16.243, 20.306], [2.055, -24.119, 20.149], [-4.738, -28.584, 20.02], [-4.87, -19.595, 22.954], [-2.952, -17.253, 22.954], [-1.035, -14.911, 22.954], [-7.859, -19.382, 22.954], [-3.798, -22.15, 22.954], [-1.88, -19.808, 22.954], [0.038, -17.466, 22.954], [-6.787, -21.937, 22.954], [-2.725, -24.706, 22.954], [-0.808, -22.363, 22.954], [1.11, -20.021, 22.954], [-5.715, -24.493, 22.954], [-1.653, -27.261, 22.954], [0.264, -24.918, 22.954], [2.182, -22.576, 22.954], [-4.643, -27.048, 22.954], [-5.151, -21.228, 25.739], [-3.234, -18.885, 25.739], [-1.316, -16.543, 25.739], [-8.141, -21.015, 25.739], [-4.079, -23.783, 25.739], [-2.162, -21.44, 25.739], [-0.244, -19.098, 25.739], [-7.069, -23.57, 25.739], [-3.007, -26.338, 25.739], [-1.09, -23.996, 25.739], [0.828, -21.653, 25.739], [-5.997, -26.125, 25.739], [-6.224, -18.672, 25.739], [-4.306, -16.33, 25.739], [1.9, -24.209, 25.739], [-4.925, -28.68, 25.739]]}, "structure_relaxed_by_DFT": {"cell_angstrom": [[-8.742, -6.814, 0.0], [4.289, -10.221, 0.0], [0.0, 0.0, 31.239]], "elements": ["Ti", "Ti", "Ti", "Ti", "Ti", "Si", "Si", "Si", "Si", "Si", "Si", "Si", "Si", "Si", "Si", "Ti", "Ti", "Ti", "Ti", "Ti", "Si", "Si", "Si", "Si", "Si", "Si", "Si", "Si", "Si", "Si", "Ti", "Ti", "Ti", "Ti", "Ti", "Si", "Si", "Si", "Si", "Si", "Si", "Si", "Si", "Si", "Si", "Ti", "Ti", "Ti", "Ti", "Ti", "Si", "Si", "Si", "Si", "Si", "Si", "Si", "Si", "Si", "Si", "Ti", "Ti", "Ti", "Ti", "Ti", "Si", "Si", "Si", "Si", "Si", "Si", "Si", "Si", "Si", "Si", "Ti", "Ti", "Ti", "Ti", "Ti", "Si", "Si", "Si", "Si", "Si", "Si", "Si", "Si", "Si", "Si", "Cd", "Cd", "Cd", "Cd", "Cd", "Cd", "Cd", "Cd", "Cd", "Cd", "Cd", "Cd", "Cd", "Cd", "Cd", "Cd", "Cd", "Cd", "Cd", "Cd", "Cd", "Cd", "Cd", "Cd", "Cd", "Cd", "Cd", "Cd", "Cd", "Cd", "Cd", "Cd", "Cd", "Cd", "Cd", "Cd", "Cd", "Cd", "Cd", "Cd", "Cd", "Cd", "Cd", "Cd", "Cd", "Cd", "Cd", "Cd", "Cd", "Cd", "Cd", "Cd", "Cd", "Cd", "Cd", "Cd", "Cd", "Cd", "Cd", "Cd", "Cd", "Cd", "Cd", "Cd"], "positions_angstrom": [[-4.882, -13.284, 5.693], [-3.992, -9.877, 5.693], [-3.101, -6.47, 5.693], [-2.21, -3.063, 5.693], [2.969, -9.877, 5.693], [-0.735, -5.268, 5.5], [0.155, -1.861, 5.5], [-3.408, -15.488, 5.5], [-2.517, -12.082, 5.5], [-1.626, -8.675, 5.5], [-6.376, -11.074, 5.622], [-5.485, -7.667, 5.622], [-4.594, -4.26, 5.622], [0.585, -11.074, 5.622], [1.476, -7.667, 5.622], [0.416, -3.749, 7.372], [-7.436, -7.156, 7.372], [-2.256, -13.97, 7.372], [-1.366, -10.563, 7.372], [-0.475, -7.156, 7.372], [-3.866, -11.729, 7.392], [-2.975, -8.322, 7.392], [-2.084, -4.915, 7.392], [-1.193, -1.508, 7.392], [-4.756, -15.136, 7.392], [1.913, -5.961, 7.321], [-5.939, -9.368, 7.321], [-5.048, -5.961, 7.321], [0.131, -12.774, 7.321], [1.022, -9.368, 7.321], [-4.905, -13.277, 9.174], [-4.014, -9.87, 9.174], [-3.123, -6.463, 9.174], [-2.233, -3.056, 9.174], [2.947, -9.87, 9.174], [-0.573, -5.31, 9.174], [0.318, -1.903, 9.174], [-3.245, -15.531, 9.174], [-2.354, -12.124, 9.174], [-1.464, -8.717, 9.174], [-6.38, -11.071, 9.174], [-5.489, -7.664, 9.174], [-4.599, -4.257, 9.174], [0.581, -11.071, 9.174], [1.472, -7.664, 9.174], [0.443, -3.756, 10.947], [-7.406, -7.163, 10.943], [-2.232, -13.979, 10.953], [-1.342, -10.562, 10.954], [-0.453, -7.168, 10.95], [-3.884, -11.714, 10.949], [-2.983, -8.315, 10.967], [-2.103, -4.92, 10.953], [-1.201, -1.496, 10.964], [-4.774, -15.15, 10.961], [1.924, -5.976, 10.942], [-5.911, -9.367, 10.954], [-5.023, -5.968, 10.952], [0.149, -12.774, 10.946], [1.045, -9.372, 10.966], [-4.88, -13.288, 12.709], [-3.98, -9.87, 12.766], [-3.096, -6.467, 12.767], [-2.202, -3.066, 12.73], [2.962, -9.897, 12.796], [-0.598, -5.311, 12.732], [0.347, -1.892, 12.736], [-3.246, -15.56, 12.738], [-2.396, -12.105, 12.738], [-1.49, -8.701, 12.774], [-6.371, -11.082, 12.741], [-5.492, -7.651, 12.799], [-4.59, -4.257, 12.773], [0.566, -11.075, 12.793], [1.468, -7.663, 12.789], [0.447, -3.762, 14.414], [-7.437, -7.171, 14.536], [-2.271, -13.96, 14.41], [-1.392, -10.581, 14.477], [-0.445, -7.122, 14.494], [-3.856, -11.764, 14.609], [-2.85, -8.33, 14.69], [-1.975, -4.919, 14.609], [-1.079, -1.669, 14.592], [-4.675, -15.1, 14.538], [1.968, -5.948, 14.485], [-5.919, -9.397, 14.414], [-5.064, -5.933, 14.488], [0.147, -12.79, 14.455], [0.948, -9.349, 14.503], [-5.091, -19.614, 17.273], [-3.168, -17.268, 17.717], [-1.201, -14.896, 17.104], [-8.016, -19.38, 17.152], [-4.057, -22.192, 17.152], [-2.211, -19.821, 17.004], [-0.318, -17.558, 16.793], [-7.065, -22.006, 17.336], [-2.842, -24.675, 16.766], [-0.978, -22.315, 17.202], [0.954, -19.952, 17.352], [-5.868, -24.49, 17.446], [-1.699, -27.226, 16.659], [0.184, -24.909, 17.109], [1.994, -22.522, 16.903], [-4.775, -27.04, 17.278], [-5.006, -21.159, 20.06], [-3.081, -18.818, 20.194], [-1.092, -16.448, 19.745], [-8.003, -20.917, 20.155], [-3.83, -23.718, 20.187], [-1.985, -21.346, 20.018], [-0.091, -19.019, 20.187], [-6.9, -23.476, 20.184], [-2.765, -26.232, 19.426], [-0.891, -23.891, 19.902], [1.039, -21.575, 19.922], [-5.787, -26.021, 20.078], [-6.078, -18.546, 20.169], [-4.191, -16.22, 20.291], [2.071, -24.132, 20.222], [-4.724, -28.572, 20.082], [-4.838, -19.582, 22.88], [-2.921, -17.24, 22.88], [-1.003, -14.897, 22.88], [-7.828, -19.369, 22.88], [-3.766, -22.137, 22.88], [-1.849, -19.795, 22.88], [0.069, -17.452, 22.88], [-6.756, -21.924, 22.88], [-2.694, -24.692, 22.88], [-0.776, -22.35, 22.88], [1.141, -20.008, 22.88], [-5.684, -24.479, 22.88], [-1.622, -27.247, 22.88], [0.296, -24.905, 22.88], [2.213, -22.563, 22.88], [-4.612, -27.034, 22.88], [-5.12, -21.214, 25.665], [-3.203, -18.872, 25.665], [-1.285, -16.53, 25.665], [-8.11, -21.001, 25.665], [-4.048, -23.769, 25.665], [-2.13, -21.427, 25.665], [-0.213, -19.085, 25.665], [-7.038, -23.556, 25.665], [-2.976, -26.324, 25.665], [-1.058, -23.982, 25.665], [0.859, -21.64, 25.665], [-5.966, -26.112, 25.665], [-6.192, -18.659, 25.665], [-4.275, -16.317, 25.665], [1.932, -24.195, 25.665], [-4.893, -28.667, 25.665]]}, "work_of_adhesion_is_capped": "The calculated work to part is larger than the metal's own work of cohesion, so the work of adhesion is the latter. The work to part is the interface's, and a margin of under about 0.1 J/m² doesn't settle which would break first.", "run_times": ["search of a film's placings with PET-MAD (154 atoms): 120 s on 16 vCPUs (AMD EPYC).", "r²SCAN+rVV10 relaxation of a slab, 5 runs (64 to 154 atoms): 64 to 851 s each on 16 vCPUs (AMD EPYC, Intel Xeon)."]}